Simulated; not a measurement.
{"formula": "Y2Mg3Ag9", "space_group": "C222", "property": "electric field gradients and quadrupole couplings", "method": {"name": "r²SCAN", "program": "dft", "known_error": "In our tests on 74 crystals, 83 quadrupole couplings of various elements lay typically 10% from the measured ones, and within 25% four times in five, though small ones can be far off."}, "caution": "Some of these results are doubtful; see the notes after them.", "structure": {"cell": {"a": 5.45, "b": 10.015, "c": 10.014}, "sites": [["Y", "4k", 0.25, 0.25, 0.7484], ["Mg", "2a", 0, 0, 0], ["Mg", "2b", 0, 0.5, 0], ["Mg", "2c", 0.5, 0, 0.5], ["Ag", "2d", 0, 0, 0.5], ["Ag", "4k", 0.25, 0.25, 0.0532], ["Ag", "4k", 0.25, 0.25, 0.4441], ["Ag", "8l", 0.2497, 0.4456, 0.2489]], "relaxed_in": "r²SCAN", "starting_structure": "a guess, made by putting other elements into another crystal's structure, and relaxing or resizing it with learned potentials"}, "values": {"sites": null}, "ground_state": {"method": "r²SCAN", "program": "dft", "energy_above_hull_meV_per_atom": 21, "magnetic_order": "none"}, "notes_on_the_results": {"notes": ["The gradients are for atoms at rest. Vzz is the tensor's principal value of largest size, in 10²¹ V/m², and η its asymmetry. C_Q is the size of eQVzz/h, for ²⁵Mg, which has spin 5/2 and Q = +199 mb (Stone, IAEA, INDC(NDS)-0833, 2021). A site's number counts its element's sites in the structure's order. None is given as a value, since a gradient at Mg didn't settle.", "At Mg1, Vzz = +0.27 along a (towards a neighbouring Mg) and η = 0.48, so ²⁵Mg has C_Q = 1.32 MHz and its highest NQR line at 0.381 MHz. A coarser mesh of k-points changes it by 8%.", "At Mg2, Vzz = +0.179 along a (towards a neighbouring Mg) and η = 0.23, so ²⁵Mg has C_Q = 0.859 MHz and its highest NQR line at 0.255 MHz. A coarser mesh of k-points changes it by 17%.", "The gradient at Mg3 didn't settle, since its Vzz of about −0.05 changes by 0.05 on a coarser mesh of k-points.", "Vzz at other sites: Y +0.63, Ag1 +5.38, Ag2 +3.15, Ag3 +4.48, Ag4 +3.91.", "At another element's site that isn't called unsure, a coarser mesh of k-points may change the gradient by up to a quarter, or by 0.04 × 10²¹ V/m² where it is small."]}, "run_times": {"this_property": ["r²SCAN single point with electric field gradients, 2 runs (14 atoms): 21 s (320 k-points) and 27 s (800 k-points) on 16 vCPUs."]}}